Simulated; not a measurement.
{"series": "Responses to fields and strains: AlN with 6 X on cation sites and 6 Zr on cation sites, in a cell of 48 formula units, stress-free", "what_changes": "the element X", "about": "These values are gathered from the members' own records, and the series may have further members that aren't given here. A pair of members is compared in the methods that have both. The methods disagree on it if two put it in opposite orders, each by more than any stated margin, and it's otherwise too close to tell if one is within that margin. Signs are counted likewise. A percentage is null where the mean size is within the margin. Agreement between methods doesn't show that they're right.", "quantities": [{"quantity": "the wurtzite phase's static permittivity along c", "methods_and_checks": ["DFT, for one domain at 0 K, from structures that the learned potential PET-MAD proposed. Each functional has its own relaxations. Against measurements, the static permittivity of stress-free cells in r²SCAN+rVV10 had errors of −35 to +15% (9 values) in AlN and its alloys."], "members": [{"member": "Mg", "r²SCAN+rVV10": 12.75, "r²SCAN": 12.74, "PBEsol": 13.79, "LDA": 13.59, "HSE06": 12.81}, {"member": "Ca", "r²SCAN+rVV10": 12.29, "r²SCAN": 12.31, "PBEsol": 13.19, "LDA": 13.0, "HSE06": 12.22}, {"member": "Zn", "r²SCAN+rVV10": 13.84, "r²SCAN": 14.0, "PBEsol": 15.05, "LDA": 14.67, "HSE06": 13.87}, {"member": "Be", "note": "Its own record lists a doubt. The wurtzite phase's ions don't respond linearly to fields of ±1 MV/cm in r²SCAN+rVV10, so its linear values may hold only for much smaller ones. The wurtzite phase's ions don't respond linearly to strains of ±0.5% in r²SCAN+rVV10, so its linear values may hold only for much smaller ones.", "r²SCAN+rVV10": 19.55, "r²SCAN": 16.02, "PBEsol": 16.26, "LDA": 15.53, "HSE06": 15.93}, {"member": "Sr", "r²SCAN+rVV10": 12.26, "r²SCAN": 12.35, "PBEsol": 13.04, "LDA": 12.79, "HSE06": 12.2}], "agreement": {"margin": 0.05, "all methods": {"on_each_member's_sign": {"agree": 5, "disagree": 0}, "on_each_pair's_order": {"agree": 9, "disagree": 0, "too_close_to_tell": 1}}, "r²SCAN against r²SCAN+rVV10": {"on_each_member's_sign": {"agree": 5, "disagree": 0}, "on_each_pair's_order": {"agree": 9, "disagree": 0, "too_close_to_tell": 1}, "mean_difference": -0.654, "mean_absolute_difference_as_percent_of_the_mean_size": 5.4, "mean_absolute_difference_in_changes_between_members_as_percent_of_their_mean_size": 46.4}, "PBEsol against r²SCAN+rVV10": {"on_each_member's_sign": {"agree": 5, "disagree": 0}, "on_each_pair's_order": {"agree": 9, "disagree": 0, "too_close_to_tell": 1}, "mean_difference": 0.128, "mean_absolute_difference_as_percent_of_the_mean_size": 10.2, "mean_absolute_difference_in_changes_between_members_as_percent_of_their_mean_size": 57.4}, "LDA against r²SCAN+rVV10": {"on_each_member's_sign": {"agree": 5, "disagree": 0}, "on_each_pair's_order": {"agree": 9, "disagree": 0, "too_close_to_tell": 1}, "mean_difference": -0.222, "mean_absolute_difference_as_percent_of_the_mean_size": 9.8, "mean_absolute_difference_in_changes_between_members_as_percent_of_their_mean_size": 62.1}, "HSE06 against r²SCAN+rVV10": {"on_each_member's_sign": {"agree": 5, "disagree": 0}, "on_each_pair's_order": {"agree": 9, "disagree": 0, "too_close_to_tell": 1}, "mean_difference": -0.732, "mean_absolute_difference_as_percent_of_the_mean_size": 5.4, "mean_absolute_difference_in_changes_between_members_as_percent_of_their_mean_size": 46.2}}}, {"quantity": "the wurtzite phase's e33, in C/m²", "methods_and_checks": ["DFT, for one domain at 0 K, from structures that the learned potential PET-MAD proposed. Each functional has its own relaxations. Against measurements, the constants e of stress-free cells in r²SCAN+rVV10 had errors of −13 to +24% (14 values) in AlN and its alloys."], "members": [{"member": "Mg", "r²SCAN+rVV10": 2.44, "r²SCAN": 2.37, "PBEsol": 2.58, "LDA": 2.7, "HSE06": 2.47}, {"member": "Ca", "r²SCAN+rVV10": 2.0, "r²SCAN": 1.92, "PBEsol": 2.12, "LDA": 2.26, "HSE06": 1.99}, {"member": "Zn", "r²SCAN+rVV10": 2.17, "r²SCAN": 2.08, "PBEsol": 2.3, "LDA": 2.41, "HSE06": 2.16}, {"member": "Be", "note": "Its own record lists a doubt. The wurtzite phase's ions don't respond linearly to fields of ±1 MV/cm in r²SCAN+rVV10, so its linear values may hold only for much smaller ones. The wurtzite phase's ions don't respond linearly to strains of ±0.5% in r²SCAN+rVV10, so its linear values may hold only for much smaller ones.", "r²SCAN+rVV10": 0.77, "r²SCAN": 1.46, "PBEsol": 2.42, "LDA": 2.49, "HSE06": 1.5}, {"member": "Sr", "r²SCAN+rVV10": 1.38, "r²SCAN": 1.3, "PBEsol": 1.49, "LDA": 1.58, "HSE06": 1.37}], "agreement": {"margin": 0.015, "all methods": {"on_each_member's_sign": {"agree": 5, "disagree": 0}, "on_each_pair's_order": {"agree": 7, "disagree": 3}}, "r²SCAN against r²SCAN+rVV10": {"on_each_member's_sign": {"agree": 5, "disagree": 0}, "on_each_pair's_order": {"agree": 9, "disagree": 1}, "mean_difference": 0.074, "mean_absolute_difference_as_percent_of_the_mean_size": 11.5, "mean_absolute_difference_in_changes_between_members_as_percent_of_their_mean_size": 38.0}, "PBEsol against r²SCAN+rVV10": {"on_each_member's_sign": {"agree": 5, "disagree": 0}, "on_each_pair's_order": {"agree": 7, "disagree": 3}, "mean_difference": 0.43, "mean_absolute_difference_as_percent_of_the_mean_size": 24.5, "mean_absolute_difference_in_changes_between_members_as_percent_of_their_mean_size": 75.1}, "LDA against r²SCAN+rVV10": {"on_each_member's_sign": {"agree": 5, "disagree": 0}, "on_each_pair's_order": {"agree": 7, "disagree": 3}, "mean_difference": 0.536, "mean_absolute_difference_as_percent_of_the_mean_size": 30.6, "mean_absolute_difference_in_changes_between_members_as_percent_of_their_mean_size": 74.1}, "HSE06 against r²SCAN+rVV10": {"on_each_member's_sign": {"agree": 5, "disagree": 0}, "on_each_pair's_order": {"agree": 9, "disagree": 1}, "mean_difference": 0.146, "mean_absolute_difference_as_percent_of_the_mean_size": 9.0, "mean_absolute_difference_in_changes_between_members_as_percent_of_their_mean_size": 36.8}}}, {"quantity": "the wurtzite phase's d33 with its plane clamped, in pm/V", "methods_and_checks": ["DFT, for one domain at 0 K, from structures that the learned potential PET-MAD proposed. Each functional has its own relaxations. Against measurements, the constants d of stress-free cells in r²SCAN+rVV10 had errors of −22 to +28% (9 values) in AlN and its alloys."], "members": [{"member": "Mg", "r²SCAN+rVV10": 9.83, "r²SCAN": 9.49, "PBEsol": 11.58, "LDA": 11.61, "HSE06": 10.15}, {"member": "Ca", "r²SCAN+rVV10": 8.35, "r²SCAN": 7.97, "PBEsol": 9.76, "LDA": 10.08, "HSE06": 8.41}, {"member": "Zn", "r²SCAN+rVV10": 7.87, "r²SCAN": 7.56, "PBEsol": 9.16, "LDA": 9.11, "HSE06": 8.01}, {"member": "Be", "note": "Its own record lists a doubt. The wurtzite phase's ions don't respond linearly to fields of ±1 MV/cm in r²SCAN+rVV10, so its linear values may hold only for much smaller ones. The wurtzite phase's ions don't respond linearly to strains of ±0.5% in r²SCAN+rVV10, so its linear values may hold only for much smaller ones.", "r²SCAN+rVV10": 3.02, "r²SCAN": 5.39, "PBEsol": 9.16, "LDA": 9.0, "HSE06": 5.64}, {"member": "Sr", "r²SCAN+rVV10": 5.34, "r²SCAN": 5.06, "PBEsol": 6.26, "LDA": 6.37, "HSE06": 5.35}], "agreement": {"margin": 0.05, "all methods": {"on_each_member's_sign": {"agree": 5, "disagree": 0}, "on_each_pair's_order": {"agree": 8, "disagree": 1, "too_close_to_tell": 1}}, "r²SCAN against r²SCAN+rVV10": {"on_each_member's_sign": {"agree": 5, "disagree": 0}, "on_each_pair's_order": {"agree": 9, "disagree": 1}, "mean_difference": 0.212, "mean_absolute_difference_as_percent_of_the_mean_size": 10.7, "mean_absolute_difference_in_changes_between_members_as_percent_of_their_mean_size": 33.4}, "PBEsol against r²SCAN+rVV10": {"on_each_member's_sign": {"agree": 5, "disagree": 0}, "on_each_pair's_order": {"agree": 8, "disagree": 1, "too_close_to_tell": 1}, "mean_difference": 2.3, "mean_absolute_difference_as_percent_of_the_mean_size": 33.4, "mean_absolute_difference_in_changes_between_members_as_percent_of_their_mean_size": 65.5}, "LDA against r²SCAN+rVV10": {"on_each_member's_sign": {"agree": 5, "disagree": 0}, "on_each_pair's_order": {"agree": 9, "disagree": 1}, "mean_difference": 2.35, "mean_absolute_difference_as_percent_of_the_mean_size": 34.2, "mean_absolute_difference_in_changes_between_members_as_percent_of_their_mean_size": 62.8}, "HSE06 against r²SCAN+rVV10": {"on_each_member's_sign": {"agree": 5, "disagree": 0}, "on_each_pair's_order": {"agree": 9, "disagree": 1}, "mean_difference": 0.63, "mean_absolute_difference_as_percent_of_the_mean_size": 9.2, "mean_absolute_difference_in_changes_between_members_as_percent_of_their_mean_size": 33.0}}}, {"quantity": "the wurtzite phase's thickness coupling kt², in %", "methods_and_checks": ["DFT, for one domain at 0 K, from structures that the learned potential PET-MAD proposed. Each functional has its own relaxations. Against measurements, the coupling of stress-free cells in r²SCAN+rVV10 had errors of −4 to +94% (7 values) in AlN and its alloys."], "members": [{"member": "Mg", "r²SCAN+rVV10": 17.5, "r²SCAN": 16.6, "PBEsol": 19.7, "LDA": 20.7, "HSE06": 18.1}, {"member": "Ca", "r²SCAN+rVV10": 13.3, "r²SCAN": 12.3, "PBEsol": 15.1, "LDA": 16.5, "HSE06": 13.4}, {"member": "Zn", "r²SCAN+rVV10": 12.2, "r²SCAN": 11.3, "PBEsol": 13.6, "LDA": 14.4, "HSE06": 12.3}, {"member": "Be", "note": "Its own record lists a doubt. The wurtzite phase's ions don't respond linearly to fields of ±1 MV/cm in r²SCAN+rVV10, so its linear values may hold only for much smaller ones. The wurtzite phase's ions don't respond linearly to strains of ±0.5% in r²SCAN+rVV10, so its linear values may hold only for much smaller ones.", "r²SCAN+rVV10": 1.3, "r²SCAN": 5.3, "PBEsol": 13.3, "LDA": 14.0, "HSE06": 5.7}, {"member": "Sr", "r²SCAN+rVV10": 6.4, "r²SCAN": 5.7, "PBEsol": 7.5, "LDA": 8.2, "HSE06": 6.3}], "agreement": {"margin": 0.15, "all methods": {"on_each_member's_sign": {"agree": 5, "disagree": 0}, "on_each_pair's_order": {"agree": 9, "disagree": 1}}, "r²SCAN against r²SCAN+rVV10": {"on_each_member's_sign": {"agree": 5, "disagree": 0}, "on_each_pair's_order": {"agree": 10, "disagree": 0}, "mean_difference": 0.1, "mean_absolute_difference_as_percent_of_the_mean_size": 14.8, "mean_absolute_difference_in_changes_between_members_as_percent_of_their_mean_size": 26.0}, "PBEsol against r²SCAN+rVV10": {"on_each_member's_sign": {"agree": 5, "disagree": 0}, "on_each_pair's_order": {"agree": 9, "disagree": 1}, "mean_difference": 3.7, "mean_absolute_difference_as_percent_of_the_mean_size": 36.5, "mean_absolute_difference_in_changes_between_members_as_percent_of_their_mean_size": 57.5}, "LDA against r²SCAN+rVV10": {"on_each_member's_sign": {"agree": 5, "disagree": 0}, "on_each_pair's_order": {"agree": 9, "disagree": 1}, "mean_difference": 4.62, "mean_absolute_difference_as_percent_of_the_mean_size": 45.6, "mean_absolute_difference_in_changes_between_members_as_percent_of_their_mean_size": 58.0}, "HSE06 against r²SCAN+rVV10": {"on_each_member's_sign": {"agree": 5, "disagree": 0}, "on_each_pair's_order": {"agree": 10, "disagree": 0}, "mean_difference": 1.02, "mean_absolute_difference_as_percent_of_the_mean_size": 10.5, "mean_absolute_difference_in_changes_between_members_as_percent_of_their_mean_size": 24.2}}}, {"quantity": "the wurtzite phase's C33, in GPa", "methods_and_checks": ["DFT, for one domain at 0 K, from structures that the learned potential PET-MAD proposed. Each functional has its own relaxations. Against measurements, the stiffness of stress-free cells in r²SCAN+rVV10 had errors of −16 to +14% (19 values) in AlN and its alloys."], "members": [{"member": "Mg", "r²SCAN+rVV10": 248.0, "r²SCAN": 249.0, "PBEsol": 223.0, "LDA": 232.0, "HSE06": 244.0}, {"member": "Ca", "r²SCAN+rVV10": 240.0, "r²SCAN": 241.0, "PBEsol": 218.0, "LDA": 224.0, "HSE06": 237.0}, {"member": "Zn", "r²SCAN+rVV10": 276.0, "r²SCAN": 276.0, "PBEsol": 251.0, "LDA": 264.0, "HSE06": 269.0}, {"member": "Be", "note": "Its own record lists a doubt. The wurtzite phase's ions don't respond linearly to fields of ±1 MV/cm in r²SCAN+rVV10, so its linear values may hold only for much smaller ones. The wurtzite phase's ions don't respond linearly to strains of ±0.5% in r²SCAN+rVV10, so its linear values may hold only for much smaller ones.", "r²SCAN+rVV10": 255.0, "r²SCAN": 272.0, "PBEsol": 264.0, "LDA": 277.0, "HSE06": 266.0}, {"member": "Sr", "r²SCAN+rVV10": 258.0, "r²SCAN": 257.0, "PBEsol": 238.0, "LDA": 248.0, "HSE06": 255.0}], "agreement": {"margin": 1.5, "all methods": {"on_each_member's_sign": {"agree": 5, "disagree": 0}, "on_each_pair's_order": {"agree": 8, "disagree": 2}}, "r²SCAN against r²SCAN+rVV10": {"on_each_member's_sign": {"agree": 5, "disagree": 0}, "on_each_pair's_order": {"agree": 9, "disagree": 1}, "mean_difference": 3.6, "mean_absolute_difference_as_percent_of_the_mean_size": 1.6, "mean_absolute_difference_in_changes_between_members_as_percent_of_their_mean_size": 45.1}, "PBEsol against r²SCAN+rVV10": {"on_each_member's_sign": {"agree": 5, "disagree": 0}, "on_each_pair's_order": {"agree": 8, "disagree": 2}, "mean_difference": -16.6, "mean_absolute_difference_as_percent_of_the_mean_size": 7.9, "mean_absolute_difference_in_changes_between_members_as_percent_of_their_mean_size": 89.0}, "LDA against r²SCAN+rVV10": {"on_each_member's_sign": {"agree": 5, "disagree": 0}, "on_each_pair's_order": {"agree": 8, "disagree": 2}, "mean_difference": -6.4, "mean_absolute_difference_as_percent_of_the_mean_size": 6.0, "mean_absolute_difference_in_changes_between_members_as_percent_of_their_mean_size": 100.0}, "HSE06 against r²SCAN+rVV10": {"on_each_member's_sign": {"agree": 5, "disagree": 0}, "on_each_pair's_order": {"agree": 9, "disagree": 1}, "mean_difference": -1.2, "mean_absolute_difference_as_percent_of_the_mean_size": 2.2, "mean_absolute_difference_in_changes_between_members_as_percent_of_their_mean_size": 45.1}}}]}